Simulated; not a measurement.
{"formula": "BaSrMgAsP", "space_group": "Cmc2_1", "property": "Pockels effect", "method": {"name": "r²SCAN perturbation theory for χ⁽²⁾, the Raman tensors and the Born charges, and r²SCAN+rVV10 finite displacements for the vibrations at Γ, in a clamped cell at 0 K and at low optical frequency", "program": "The DFT code, with our own scripts for combining those by Veithen, Gonze and Ghosez's formula", "known_error": "In our tests on three crystals whose gaps in r²SCAN are under 1.5 eV, CdSe's r was 0.9 times the measured one, GaAs's 1.4 times, and CuCl's had the wrong sign."}, "notes": ["r is in Voigt's notation, with x, y and z along a, b and c. Symmetry gives the entries that aren't listed, and all change sign in the inverted crystal.", "Each largest value is over all polarisations of the light and directions of the field. The field's sense, which isn't given, is the one that makes r positive, and its parts' signs follow that.", "A field E changes the refractive index n by −n³rE/2.", "The remaining notes are on the crystal's structure and ground state.", "The gap in r²SCAN+rVV10 is typically 20 to 30% too narrow, by our tests."], "values": {"largest_r_pm_per_V": 4.17, "largest_n3r_pm_per_V": 87.4, "largest_n3r_over_the_permittivity_along_the_field_pm_per_V": 5.98, "of_the_largest_r": {"light_polarised": "along c", "field": "along c", "electrons_part_pm_per_V": 2.0, "ions_part_pm_per_V": 2.17, "clamped_permittivity_along_the_field": 14.6, "vibrations_that_give_most": [{"frequency_cm-1": 145, "part_pm_per_V": 1.25, "kinetic_energy": "54% on As and 38% on Sr"}, {"frequency_cm-1": 193, "part_pm_per_V": 0.44, "kinetic_energy": "79% on Mg and 14% on As"}, {"frequency_cm-1": 92, "part_pm_per_V": -0.41, "kinetic_energy": "44% on Sr, 40% on Ba and 11% on As"}]}, "r_pm_per_V": {"r33": 4.17, "r13": -1.51, "r42": -1.49, "r51": -0.98, "r23": -0.97}, "electrons_parts_pm_per_V": {"r33": 2.0, "r13": -0.29, "r42": -0.06, "r51": -0.29, "r23": -0.06}, "ions_parts_pm_per_V": {"r33": 2.17, "r13": -1.22, "r42": -1.42, "r51": -0.69, "r23": -0.91}, "refractive_indices_for_light_polarised": {"along a": 2.731, "along b": 2.715, "along c": 2.757}}, "structure": {"cell": {"a": 4.463, "b": 17.176, "c": 7.645}, "sites": [["Ba", "4a", 0, 0.2064, 0], ["Sr", "4a", 0, 0.0351, 0.3307], ["Mg", "4a", 0, 0.4073, 0.1768], ["As", "4a", 0, 0.442, 0.5344], ["P", "4a", 0, 0.1624, 0.5974]], "relaxed_in": "r²SCAN+rVV10", "starting_structure": "a calculated one from the Open Quantum Materials Database"}, "ground_state": {"method": "r²SCAN+rVV10", "program": "dft", "energy_above_hull_meV_per_atom": 0, "magnetic_order": "none"}, "notes_on_the_results": {"notes": ["The electrons' response keeps r²SCAN's own gap, which is about 1.3 eV on its k-mesh, though a mesh can miss the band edges. The cell is clamped, as above its acoustic resonances, so the part that a piezoelectric strain adds is left out.", "The product n³r is largest for about the same light and field as r.", "The ratio of n³r to the clamped permittivity along the field is largest for about the same light and field as r."]}, "run_times": {"this_property": ["r²SCAN DFPT Raman tensors and χ⁽²⁾ with their ground state (10 atoms, 75 k-points, 726-point k-mesh for the density and further k-points of its own for the field's response): 8.6 min on 16 vCPUs (Intel Xeon).", "r²SCAN+rVV10 finite-difference Γ-point phonons with their ground state (10 atoms, 80 k-points): 96 s on 16 vCPUs (AMD EPYC).", "r²SCAN DFPT permittivity and Born charges with their ground state (10 atoms, 80 k-points, further k-points of its own for the field's response): 48 s on 16 vCPUs (AMD EPYC).", "Together these used 2.9 vCPU-hours."]}}